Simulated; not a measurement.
{"subject": "Diffusion of one Sn adatom on bare GaAs(110)", "series": ["Adatoms on bare GaAs(110), in which the adatom changes", "Sn adatoms on bare faces of compounds and semiconductors, in which the substrate changes"], "substrate": "The cell has Ga₃₀As₃₀ and one adatom, in 11.98 × 11.30 Å at 90°, and is 24.0 Å high. The slab was cut from the bulk crystal, with 5 atomic layers and a bare, relaxed back. The lowest 2 are held. Its lattice constants are r²SCAN+rVV10's. The clean slab was relaxed in each semilocal method, also from one random shake, which found nothing lower by over 0.02 eV.", "method": {"r²SCAN+rVV10": "Plane-wave PAW in our DFT code, with a cutoff of 450 eV (the middle of a smooth one), 2 × 2 k-points shifted off Γ, Gaussian smearing of 0.01 eV extrapolated to zero, and a dipole correction. Spin is collinear, with a free moment. Each site and saddle is converged to 0.03 eV/Å on DFT's own forces, and each saddle's DFT curvature along its path is negative or nearly zero, unless a doubt says otherwise. Forces had an SCF tolerance of 1e-6 eV an atom, which is looser than the default. Each energy had the default, and the program's search for lower electronic states.", "rev-vdW-DF2": "Converged in the same way in the same cell, with a cutoff of 420 eV. Its points began at r²SCAN+rVV10's, and it had no search of its own for other sites or paths.", "PBEsol": "Converged in the same way in the same cell, with a cutoff of 420 eV. Its points began at r²SCAN+rVV10's, and it had no search of its own for other sites or paths.", "HSE06+D3(BJ)": "Single points on r²SCAN+rVV10's structures, at 420 eV, with the search for lower electronic states. D3 has its published weights, under which its coefficients can jump along a path, so the barriers are HSE06's without it. Only each route's highest saddle was repeated.", "search": "The learned potential PET-MAD-S v1.6.0 and then PET-OMAD-S v1.0.0, corrected to this case's 51 r²SCAN+rVV10 points, proposed the structures. From 16 unlike places it found 3 sites and traced 5 paths between sites. Exchange with the surface's atoms isn't covered. Every energy here is DFT's, but which sites a saddle joins, and the stability of each point in other directions, rest on that corrected potential. Further rounds let routes stop at minima beneath the surface that lie above the lowest site, but DFT converged no lower route, so the sites and routes are the earlier rounds'.", "left_out": "The energies have no zero-point or thermal part, and no spin–orbit coupling. The cell is neutral, and the surface has no defects but those named."}, "known_errors": ["Against 87 measured barriers on flat faces, mostly of metals, r²SCAN+rVV10's median error is 26% (0.08 eV), more often too high than too low, which misses our mark of 20%. Between cases that share an adatom or a substrate and differ by over 0.1 eV, it has the right order in 169 of 186 pairs, with a mean error of 47% of the mean difference. The measurements have errors too, and those of different laboratories sometimes differ severalfold. Only 9 of them aren't on metals (Ge(001), Si(001), TiO2(110), graphene), and there the median error is 31% (0.09 eV), or 26% in PBEsol.", "Against 26 measured adsorption energies of metal atoms, nearly all on metals, r²SCAN+rVV10's median error is 26% (0.53 eV; always guessing the measured median gives 15%), and it binds too strongly in 21. That misses our mark of 10%.", "A harder search from other starts, begun on another potential, was made for 19 random cases of this sort (4 slower ones, on the less symmetric faces above all, had not ended, and may do worse). It changed 1 of 18 barriers by over 0.03 eV (+0.12 eV), and 3 more had a value in only one of the searches. Rearranged structures are only met by chance, and it met one over 0.1 eV below the usual search's lowest in 4 of those cases. In one its lowest site was 0.1 eV (3%) lower.", "Thicker or wider slabs of this sort weren't tried with an adatom."], "meanings": "An adsorption energy is from the clean slab and the free atom, and is negative where the atom binds. A barrier for hopping is the highest saddle on the lowest route that was found from the adatom's lowest site to a copy of it, less that site's energy. A structure counts as rearranged, and not as a site, if an atom of the slab has left its place, or if the adatom lies over 2 Å below where it would touch the slab from above (by covalent radii).", "energies_eV": {"barrier for hopping, in the easiest direction": {"r²SCAN+rVV10": 0.426, "rev-vdW-DF2": 0.363, "PBEsol": 0.485, "HSE06": 0.346}, "barrier for hopping, in any other direction": {"r²SCAN+rVV10": 1.009, "rev-vdW-DF2": 0.936, "PBEsol": 0.958, "HSE06": 0.987}, "adsorption energy": {"r²SCAN+rVV10": -2.658, "rev-vdW-DF2": -2.68, "PBEsol": -2.89, "HSE06+D3(BJ)": -2.731}}, "agreement_between_methods": ["The barrier for hopping spans 0.139 eV among these 4 methods, or 34% of their mean size.", "The adsorption energy spans 0.232 eV among these 4 methods, or 8% of their mean size.", "They agree on the sign of each energy that more than one of them gives."], "second_code": "r²SCAN+rVV10 single points in VASP, on our DFT code's structures in that functional, at 600 eV and with its own PAW datasets, put the barrier for hopping in the easiest direction at 0.424 eV. That is -0.002 eV (-1%) from our DFT code's, and VASP's largest force on a free atom is 0.07 eV/Å.", "rates_per_second": {"about": "At 25, 100, 250 and 400 °C, for crossing one copy of that saddle from the site that its barrier counts from, by transition-state theory with no tunnelling or recrossing. Every method takes r²SCAN+rVV10's prefactors, which treat the adatom alone, on a held slab, as a quantum harmonic oscillator. The prefactors haven't been checked against measurements, and an error of 0.1 eV in a barrier changes a rate 49-fold at 25 °C and 5.6-fold at 400 °C.", "hopping, in the easiest direction": {"prefactor": "1.8e12, 1.8e12, 1.8e12, 1.8e12 (from vibrations of 2.2, 2.7 and 2.9 THz at the site, and 2.8 and 3.3 THz across the saddle)", "r²SCAN+rVV10": "1.2e5, 3.2e6, 1.4e8, 1.2e9", "rev-vdW-DF2": "1.3e6, 2.3e7, 5.8e8, 3.5e9", "PBEsol": "1.2e4, 5.2e5, 3.9e7, 4.3e8", "HSE06": "2.6e6, 3.9e7, 8.5e8, 4.7e9", "fastest_over_slowest": "2.2e2, 75, 22, 11"}, "hopping, in any other direction": {"prefactor": "2.0e12, 2.0e12, 2.0e12, 2.0e12 (from vibrations of 2.2, 2.7 and 2.9 THz at the site, and 2.5 and 3.4 THz across the saddle)", "r²SCAN+rVV10": "1.8e-5, 4.7e-2, 3.8e2, 5.6e4", "rev-vdW-DF2": "3.0e-4, 4.6e-1, 1.9e3, 2.0e5", "PBEsol": "1.3e-4, 2.3e-1, 1.2e3, 1.3e5", "HSE06": "4.1e-5, 9.3e-2, 6.2e2, 8.1e4", "fastest_over_slowest": "17, 9.7, 5, 3.5"}}, "routes_in_r²SCAN+rVV10": {"barrier for hopping, in the easiest direction": "The route runs along the [1-10] chains. On the corrected potential the route has 2 moves, of 2.4 and 2.4 Å, and advances by (4.0, 0.0) Å.", "barrier for hopping, in any other direction": "The route runs across the [1-10] chains. On the corrected potential the route has 3 moves, of 2.4, 1.9 and 3.4 Å, and advances by (0.0, -5.6) Å."}, "sites_and_saddles_in_r²SCAN+rVV10": {"lowest site": {"nearest_neighbours_A": "2 Ga at 2.80, 1 As at 2.95, 1 As at 3.07", "height_over_the_clean_slab's_outermost_atom_A": 0.97, "most_displaced_atom_of_the_slab": "Ga, by 0.40 Å", "adatom's_Bader_charge_e": 0.38, "adatom's_Hirshfeld_moment_muB": 0.0, "highest_filled_and_lowest_empty_level_at_the_sampled_k_points_from_the_vacuum_eV": {"r²SCAN+rVV10": [-5.09, -3.91], "HSE06+D3(BJ)": [-5.19, -3.68]}, "atoms_around_the_adatom_A": "Sn 0.00 0.00 0.00; Ga -2.00 1.46 -1.32; Ga 2.00 1.46 -1.32; As 0.00 -2.73 -1.12; As 0.00 2.90 -1.02; Ga 0.00 -1.50 -3.30; As 2.01 -0.10 -3.23; As -2.00 -0.10 -3.23"}, "saddle of the hop in the easiest direction": {"energy_over_the_lowest_site_eV": 0.426, "nearest_neighbours_A": "1 Ga at 2.72, 1 As at 2.83", "height_over_the_clean_slab's_outermost_atom_A": 1.52, "most_displaced_atom_of_the_slab": "Ga, by 0.69 Å", "adatom's_Bader_charge_e": 0.43, "adatom's_Hirshfeld_moment_muB": 0.0, "highest_filled_and_lowest_empty_level_at_the_sampled_k_points_from_the_vacuum_eV": {"r²SCAN+rVV10": [-4.94, -4.07], "HSE06+D3(BJ)": [-5.09, -3.82]}, "adatom's_rough_share_of_the_motion_along_the_path": 0.86, "atoms_around_the_adatom_A": "Sn 0.00 0.00 0.00; Ga -1.01 1.82 -1.75; As 0.86 -2.07 -1.72; As 0.94 3.41 -1.46; As -3.05 -2.05 -1.53; As -1.07 0.58 -3.85; Ga 0.90 -0.82 -3.87; Ga -1.17 -3.33 -2.24"}, "saddle of the hop in another direction": {"energy_over_the_lowest_site_eV": 1.009, "nearest_neighbours_A": "2 As at 2.79, 1 Ga at 2.90", "height_over_the_clean_slab's_outermost_atom_A": 1.6, "most_displaced_atom_of_the_slab": "Ga, by 0.39 Å", "adatom's_Bader_charge_e": 0.39, "adatom's_Hirshfeld_moment_muB": -0.16, "highest_filled_and_lowest_empty_level_at_the_sampled_k_points_from_the_vacuum_eV": {"r²SCAN+rVV10": [-4.42, -3.73], "HSE06+D3(BJ)": [-4.45, -3.55]}, "adatom's_rough_share_of_the_motion_along_the_path": 0.7, "atoms_around_the_adatom_A": "Sn 0.00 0.00 0.00; As -1.99 -0.70 -1.82; As 1.99 -0.70 -1.82; Ga 0.00 -2.13 -1.98; Ga 0.00 3.57 -2.06; As 0.00 1.96 -3.86"}, "other site 1": {"energy_over_the_lowest_site_eV": 0.085, "nearest_neighbours_A": "1 Ga at 2.80, 2 As at 2.93", "height_over_the_clean_slab's_outermost_atom_A": 1.47, "most_displaced_atom_of_the_slab": "Ga, by 0.79 Å", "adatom's_Bader_charge_e": 0.45, "adatom's_Hirshfeld_moment_muB": 0.0, "highest_filled_and_lowest_empty_level_at_the_sampled_k_points_from_the_vacuum_eV": {"r²SCAN+rVV10": [-4.96, -3.75]}, "atoms_around_the_adatom_A": "Sn 0.00 0.00 0.00; Ga 0.00 2.29 -1.61; As -1.90 -1.55 -1.61; As 1.90 -1.55 -1.61; Ga 0.00 -2.89 -2.24; As 0.00 1.13 -3.78"}}, "clean_surface": {"band_edges_on_a_Γ_centred_2x2_mesh_from_the_vacuum_eV": {"r²SCAN+rVV10": [-5.17, -4.16], "HSE06+D3(BJ)": [-5.33, -4.0]}, "the_same_at_the_k_points_of_the_adatom's_runs,_which_can_miss_the_edges": {"r²SCAN+rVV10": [-5.54, -3.85], "HSE06+D3(BJ)": [-5.7, -3.67]}}, "free_atom": {"moment_muB": {"r²SCAN+rVV10": 2.0, "rev-vdW-DF2": 2.0, "PBEsol": 2.0, "HSE06+D3(BJ)": 2.0}, "has_fractional_occupations_in": ["rev-vdW-DF2", "PBEsol"]}, "run_times": ["r²SCAN+rVV10 relaxation of a clean slab in our DFT code (60 atoms): 88 s on 16 vCPUs (AMD EPYC).", "search for sites and paths on the learned potential PET-MAD-S v1.6.0 (61 atoms): 100 s on 8 vCPUs (Intel Xeon).", "r²SCAN+rVV10 single points that steer the search in our DFT code, 12 runs (61 atoms): 16 to 38 s each on one H100.", "search for sites and paths on the learned potential PET-OMAD-S v1.0.0, corrected to the DFT points so far, 6 runs (61 atoms): 150 to 223 s each on 8 vCPUs (AMD EPYC, Intel Xeon).", "r²SCAN+rVV10 points that settle a minimum, and its search for lower states, in our DFT code, 3 runs (61 atoms): 32 to 59 s each on one H100.", "r²SCAN+rVV10 points that settle a saddle, and its search for lower states, in our DFT code, 3 runs (61 atoms): 43 to 66 s each on one H100.", "r²SCAN+rVV10 single point of a clean slab, with the search for lower states, in our DFT code (60 atoms): 107 s on 16 vCPUs (AMD EPYC).", "r²SCAN+rVV10 states of a free atom in our DFT code (1 atoms): 148 s on 8 vCPUs (AMD EPYC).", "r²SCAN+rVV10 single point of a clean slab, for its band edges, in our DFT code (60 atoms): 7 s on one H200.", "r²SCAN+rVV10 single points for the adatom's vibrations in our DFT code, 3 runs (61 atoms): 19 to 25 s each on one H100.", "rev-vdW-DF2 relaxation of a clean slab in our DFT code, 2 runs (60 atoms): 38 to 86 s each on 16 vCPUs (AMD EPYC, Intel Xeon).", "rev-vdW-DF2 single point of a clean slab, with the search for lower states, in our DFT code (60 atoms): 60 s on 16 vCPUs (AMD EPYC).", "rev-vdW-DF2 states of a free atom in our DFT code (1 atoms): 54 s on 8 vCPUs (AMD EPYC).", "rev-vdW-DF2 points that settle a minimum, and its search for lower states, in our DFT code, 2 runs (61 atoms): 31 to 35 s each on one H100.", "rev-vdW-DF2 points that settle a saddle, and its search for lower states, in our DFT code, 3 runs (61 atoms): 34 to 41 s each on one H100.", "PBEsol relaxation of a clean slab in our DFT code, 2 runs (60 atoms): 19 to 67 s each on 16 vCPUs (AMD EPYC, Intel Xeon).", "PBEsol single point of a clean slab, with the search for lower states, in our DFT code (60 atoms): 86 s on 16 vCPUs (Intel Xeon).", "PBEsol states of a free atom in our DFT code (1 atoms): 70 s on 8 vCPUs (AMD EPYC).", "PBEsol points that settle a minimum, and its search for lower states, in our DFT code, 2 runs (61 atoms): 24 to 39 s each on one H100.", "PBEsol points that settle a saddle, and its search for lower states, in our DFT code, 3 runs (61 atoms): 29 to 46 s each on one H100.", "HSE06+D3(BJ) single point of a clean slab, with the search for lower states, in our DFT code (60 atoms): 33 s on one H200.", "HSE06+D3(BJ) states of a free atom in our DFT code (1 atoms): 107 s on 8 vCPUs (AMD EPYC).", "HSE06+D3(BJ) single point of a clean slab, for its band edges, in our DFT code (60 atoms): 12 s on one H200.", "HSE06+D3(BJ) single points, with the search for lower states, in our DFT code (61 atoms): 107 s on one H100."]}